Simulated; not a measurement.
{"formula": "TlAgB2Br8", "space_group": "R-3", "property": "band gap", "method": {"name": "HSE06, without phonons or spin–orbit coupling, but for the values that name the coupling", "program": "dft", "known_error": "In our tests on ten halides of Tl or Pb, HSE06 without spin–orbit coupling missed the measured gap by 0.3 eV on average, either way."}, "notes": ["HSE06's band edges were sought on its k-mesh, at points where the ground state's bands lie at or near their edges, and where its own levels pointed to a narrower gap. So a place that symmetry doesn't fix is usually taken from those bands, and is only rough.", "The change that spin–orbit coupling makes to the gap is from HSE06 made self-consistent with it.", "In our tests on five halides of Tl or Pb, HSE06's gap with the coupling was 0.4 to 1.0 eV narrower than the measured one.", "Coordinates of k are in the reciprocal axes of the conventional cell."], "values": {"band_gap_eV": 4.61, "gap_type": "indirect", "valence_top_at": "near k = (0.45, 0.03, 1.2)", "conduction_bottom_at": "zone-boundary point k = (0, 0, 1.5)", "least_direct_gap_eV": 4.74, "least_direct_gap_at": "zone-boundary point k = (0, 0, 1.5)", "band_gap_with_spin_orbit_eV": 4.39, "least_direct_gap_with_spin_orbit_eV": 4.43}, "structure": {"cell": {"a": 6.323, "c": 27.43}, "sites": [["Tl", "3a", 0, 0, 0], ["Ag", "3b", 0, 0, 0.5], ["B", "6c", 0, 0, 0.2531], ["Br", "6c", 0, 0, 0.3263], ["Br", "18f", 0.0218, 0.3141, 0.7711]], "relaxed_in": "r²SCAN+rVV10", "starting_structure": "a calculated one from the Alexandria database"}, "ground_state": {"method": "r²SCAN+rVV10", "program": "dft", "energy_above_hull_meV_per_atom": 10, "band_gap_eV": 3.8, "band_gap_with_spin_orbit_eV": 3.59, "magnetic_order": "none"}, "run_times": {"this_property": ["HSE06 single point with band energies, 2 runs (12 atoms): 11 s (16 k-points, bands at 2 k-points) and 31 s (25 k-points, bands at 5 k-points) on 16 vCPUs (Intel Xeon).", "HSE06+SOC single point with band energies (12 atoms, 16 k-points, bands at 2 k-points): 1.8 min on 16 vCPUs (Intel Xeon).", "Together these used 39 vCPU-minutes."]}}